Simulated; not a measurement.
{"material": "amorphous SiO₂/largely crystalline HfO₂ with an oxide layer of 75% Tl and 25% Lu", "family": "dipole layers between amorphous silica and largely crystalline hafnia", "design": {"dopant": "Tl", "codopant": "Lu", "share": 25}, "added_cations_1e14_per_cm2": {"Lu": 1.81, "Tl": 5.44}, "method": "Learned potentials made this structure. NEP89 quenched the two films, and PET-MAD relaxed them, and then, with every mass set to 25 u, melted the middle of the stack at 5000 K, held it at 3200 K for 4.5 ps, cooled it to 1400 K in 9 ps and then to 100 K, and relaxed it. r²SCAN at 500 eV (PAW, Γ point, dipole correction) then relaxed it for up to 12 steps, towards 0.12 eV/Å. Atoms tagged 0 stayed where the potentials put them, and those tagged 2 moved as one body. The undoped stacks' and crystalline oxides' values were calculated beforehand in the DFT code, with the same PAW files. A threshold shift is the vacuum step of a blank, which is the same stack with a layer of HfO₂, less this stack's.", "check_against_measurements": "This method missed its check: for six elements, differences between mean shifts were 0.32 V off, where 0.25 was allowed and predicting no change gives 0.44. That supports a large change's direction, and not its size. The other quantities are unchecked. No measured shift was compared for Lu. No measured shift was compared for Tl.", "limits": "There is no silicon channel, gate metal or fixed charge, and the layer was put at the interface by hand. The potentials have no explicit long-range electrostatics. PET-MAD's energies favour large dipoles more than r²SCAN's do, so it probably exaggerates differences between layers. The slab's free faces can set its gap. The melt's height is fixed by an assumed volume for each oxide, which the added thickness mostly repeats.", "note": "This is one small glass. Its step scatters from glass to glass by 0.6 to 1.2 V, depending on the layer, so only the mean of many is a prediction. A state's shares are as the DFT code divides it among the atoms, and another division would give other shares.", "zero_of_the_shifts": "The blank only adds HfO₂ to HfO₂, which should shift nothing, yet its vacuum step lies 0.26 ± 0.05 V from that of the stack with no layer, for an unknown cause. So the zero of these shifts is unsure by about that much, and those from the blank were mostly more negative than the measured ones.", "threshold_shift_of_all_cells_V": {"mean": -0.872, "standard_error": 0.071, "cells": 125, "mean_from_the_stack_with_no_layer": -0.607}, "r2SCAN": {"vacuum_step_hafnia_less_silica_eV": -0.732, "slab_gap_eV": 3.162, "highest_filled_state_shares": {"Si": 0.03, "O": 0.6, "Hf": 0.01, "Tl": 0.37, "Lu": 0.0}, "lowest_empty_state_shares": {"Si": 0.03, "O": 0.37, "Hf": 0.04, "Tl": 0.51, "Lu": 0.04}, "threshold_shift_V": -0.664, "largest_force_left_eV_per_angstrom": 0.101, "dopants": {"Lu": {"effective_coordination_number": 4.65, "oxygen_bond_angstrom": 2.164, "share_of_its_oxygens_on_Si": 0.4, "share_of_its_oxygens_on_Hf": 0.6}, "Tl": {"effective_coordination_number": 2.79, "oxygen_bond_angstrom": 2.55, "share_of_its_oxygens_on_Si": 0.77, "share_of_its_oxygens_on_Hf": 0.46}}, "Si_O_Si_bridges": 40, "oxygens_on_one_Si": 16, "O_O_bonds": 0}, "structure_from_the_learned_potentials": {"cell_angstrom": [10.5, 10.5, 29.0], "elements": "Si O O Si O O O O O O O O O O Si O O O O Si O Si O Si O O O Si O O Si O Si Si O O O O O Si O O Si Si Si Si Si O O O O O O Si Si O O O Si Si Si Si O O O O O O Si Si O O O O Hf O O Hf Hf O O Hf O O O O O Hf Hf O O Hf Hf O O Hf O O O O O Hf O O O Hf Hf Hf O O Hf O O O Hf O O O O O O O O Hf O Hf Hf Hf Hf O O O O O O O O Hf Hf Hf Hf O O O Tl Tl Tl O O Lu Lu Tl Tl O O O Tl O", "tags": "10011111001101001000000010101101100110010001010000011001001111001111100122122122222111111222112121112121222112121222112211221121211122121222111111111111111111", "positions_angstrom": [[5.741, 4.762, 9.765], [6.033, 1.217, 6.323], [3.886, 8.082, 8.639], [3.556, 5.385, 12.005], [6.625, 7.915, 12.077], [10.054, 6.888, 11.548], [9.345, 0.523, 10.26], [6.273, 3.208, 9.69], [4.447, 2.524, 8.05], [1.002, 2.716, 5.286], [3.3, 4.012, 12.736], [8.114, 2.477, 11.62], [8.086, 0.843, 8.009], [1.363, 7.715, 9.707], [3.244, 1.565, 8.579], [6.092, 9.52, 7.855], [2.119, 5.971, 11.434], [9.304, 9.105, 8.058], [6.905, 5.936, 6.052], [1.547, 9.244, 5.89], [5.449, 5.414, 8.302], [9.769, 4.477, 8.519], [0.288, 3.91, 7.419], [2.596, 6.413, 6.013], [9.188, 0.086, 16.556], [10.462, 9.365, 5.611], [7.742, 9.075, 9.914], [6.982, 0.121, 7.025], [4.421, 6.51, 12.85], [4.525, 5.175, 10.67], [2.14, 1.703, 5.901], [7.303, 0.035, 11.954], [3.709, 9.709, 14.67], [4.805, 9.402, 8.826], [7.857, 9.764, 5.957], [8.935, 3.366, 9.324], [3.36, 9.865, 19.652], [8.753, 5.523, 7.829], [1.642, 5.239, 5.415], [6.705, 9.282, 11.129], [5.622, 3.816, 6.15], [9.032, 7.354, 5.994], [8.516, 5.862, 6.265], [8.704, 0.907, 11.761], [4.952, 2.414, 6.499], [9.988, 5.212, 15.372], [9.152, 8.893, 6.422], [4.192, 6.049, 5.994], [2.104, 0.169, 5.349], [2.278, 7.878, 5.308], [9.487, 4.816, 5.404], [2.864, 1.866, 10.094], [2.513, 8.611, 14.952], [5.515, 5.344, 6.666], [2.284, 7.912, 8.39], [5.264, 9.499, 10.402], [2.138, 6.531, 7.568], [2.01, 1.713, 7.537], [8.655, 10.168, 9.082], [5.577, 7.51, 13.392], [0.788, 6.452, 10.608], [7.734, 3.424, 10.388], [3.814, 0.082, 8.417], [1.738, 9.137, 7.494], [0.206, 5.255, 9.63], [9.842, 0.703, 12.812], [7.278, 5.035, 10.764], [4.281, 10.232, 16.087], [7.586, 0.142, 16.152], [0.465, 4.179, 5.828], [3.65, 2.209, 5.552], [4.923, 8.864, 13.902], [7.196, 10.079, 23.647], [1.948, 3.068, 23.665], [7.32, 8.319, 19.566], [1.948, 10.072, 23.653], [4.392, 6.565, 23.714], [2.105, 8.333, 19.5], [5.821, 3.068, 22.173], [9.636, 3.072, 23.711], [7.196, 3.075, 23.641], [0.576, 10.073, 22.181], [9.637, 6.575, 23.705], [6.71, 6.794, 14.334], [3.392, 8.231, 17.8], [8.495, 10.023, 19.744], [8.995, 4.521, 18.709], [2.18, 4.963, 19.632], [7.21, 4.963, 19.528], [1.948, 6.575, 23.663], [4.392, 3.062, 23.709], [0.578, 3.074, 22.19], [9.891, 6.498, 18.455], [10.062, 3.73, 16.1], [9.961, 4.822, 21.895], [4.681, 10.027, 18.034], [1.984, 8.32, 21.701], [4.093, 1.414, 18.361], [5.98, 10.04, 19.983], [1.074, 3.167, 19.914], [7.233, 8.322, 21.696], [2.157, 7.224, 16.26], [9.959, 8.324, 21.889], [0.834, 7.959, 17.811], [1.987, 4.825, 21.708], [8.491, 8.323, 23.278], [3.24, 1.315, 23.286], [7.186, 1.189, 19.511], [0.725, 6.599, 20.068], [7.234, 4.83, 21.692], [9.929, 10.462, 18.385], [4.391, 10.065, 23.711], [8.481, 6.634, 19.914], [9.637, 10.073, 23.704], [8.487, 1.323, 23.275], [7.231, 1.323, 21.689], [0.888, 1.365, 17.91], [5.952, 6.568, 20.056], [9.96, 1.326, 21.891], [4.704, 1.316, 21.89], [3.267, 6.7, 19.818], [9.224, 5.147, 13.94], [4.71, 4.819, 21.898], [3.24, 8.315, 23.287], [8.993, 1.797, 18.762], [4.6, 6.453, 18.244], [8.488, 4.822, 23.278], [7.309, 7.323, 16.437], [5.822, 10.068, 22.179], [0.775, 9.989, 19.932], [6.461, 3.074, 19.918], [3.852, 4.517, 18.711], [1.984, 1.327, 21.701], [4.708, 8.316, 21.896], [9.053, 6.169, 16.385], [7.198, 6.574, 23.657], [6.721, 0.436, 17.604], [0.578, 6.573, 22.186], [5.827, 6.569, 22.184], [3.243, 4.816, 23.291], [10.396, 3.208, 18.057], [5.987, 8.158, 17.921], [8.599, 8.108, 17.917], [0.966, 5.045, 18.007], [0.502, 1.319, 14.874], [7.002, 3.483, 14.96], [1.529, 9.882, 11.982], [7.279, 1.264, 15.091], [3.14, 0.342, 13.685], [2.348, 1.231, 19.54], [8.325, 6.266, 12.477], [1.304, 2.98, 11.521], [4.627, 1.883, 12.404], [0.898, 5.997, 15.305], [7.27, 9.117, 15.676], [3.756, 6.108, 16.453], [4.021, 3.059, 16.58], [6.511, 5.647, 17.673]]}, "structure_after_r2SCAN": {"cell_angstrom": [10.5, 10.5, 29.0], "elements": "Si O O Si O O O O O O O O O O Si O O O O Si O Si O Si O O O Si O O Si O Si Si O O O O O Si O O Si Si Si Si Si O O O O O O Si Si O O O Si Si Si Si O O O O O O Si Si O O O O Hf O O Hf Hf O O Hf O O O O O Hf Hf O O Hf Hf O O Hf O O O O O Hf O O O Hf Hf Hf O O Hf O O O Hf O O O O O O O O Hf O Hf Hf Hf Hf O O O O O O O O Hf Hf Hf Hf O O O Tl Tl Tl O O Lu Lu Tl Tl O O O Tl O", "tags": "10011111001101001000000010101101100110010001010000011001001111001111100122122122222111111222112121112121222112121222112211221121211122121222111111111111111111", "positions_angstrom": [[5.714, 4.701, 9.729], [6.033, 1.217, 6.323], [3.886, 8.082, 8.639], [3.49, 5.344, 11.936], [6.529, 7.94, 11.927], [10.023, 6.978, 11.46], [9.321, 0.533, 10.266], [6.284, 3.16, 9.617], [4.447, 2.524, 8.05], [1.002, 2.716, 5.286], [3.229, 4.013, 12.734], [8.089, 2.494, 11.593], [8.086, 0.843, 8.009], [1.351, 7.724, 9.687], [3.244, 1.565, 8.579], [6.092, 9.52, 7.855], [2.065, 5.926, 11.363], [9.304, 9.105, 8.058], [6.905, 5.936, 6.052], [1.547, 9.244, 5.89], [5.449, 5.414, 8.302], [9.769, 4.477, 8.519], [0.288, 3.91, 7.419], [2.596, 6.413, 6.013], [8.941, 0.335, 16.14], [10.462, 9.365, 5.611], [7.723, 9.092, 9.89], [6.982, 0.121, 7.025], [4.324, 6.538, 12.679], [4.476, 5.037, 10.631], [2.14, 1.703, 5.901], [7.268, 0.058, 11.93], [3.538, 9.846, 14.295], [4.805, 9.402, 8.826], [7.857, 9.764, 5.957], [8.942, 3.343, 9.294], [3.094, 10.043, 19.258], [8.753, 5.523, 7.829], [1.642, 5.239, 5.415], [6.671, 9.342, 11.078], [5.622, 3.816, 6.15], [9.032, 7.354, 5.994], [8.516, 5.862, 6.265], [8.663, 0.93, 11.763], [4.952, 2.414, 6.499], [9.797, 5.338, 15.066], [9.152, 8.893, 6.422], [4.192, 6.049, 5.994], [2.104, 0.169, 5.349], [2.278, 7.878, 5.308], [9.487, 4.816, 5.404], [2.847, 1.88, 10.084], [2.298, 8.789, 14.529], [5.515, 5.344, 6.666], [2.284, 7.912, 8.39], [5.234, 9.584, 10.385], [2.138, 6.531, 7.568], [2.01, 1.713, 7.537], [8.658, 10.177, 9.076], [5.433, 7.574, 13.202], [0.756, 6.471, 10.568], [7.725, 3.401, 10.332], [3.814, 0.082, 8.417], [1.738, 9.137, 7.494], [0.174, 5.258, 9.628], [9.78, 0.702, 12.822], [7.235, 5.022, 10.659], [4.066, 10.402, 15.703], [7.34, 0.33, 15.739], [0.465, 4.179, 5.828], [3.65, 2.209, 5.552], [4.757, 8.954, 13.594], [6.909, 10.273, 23.237], [1.661, 3.262, 23.254], [7.071, 8.527, 19.188], [1.661, 10.266, 23.242], [4.104, 6.759, 23.303], [1.838, 8.52, 19.092], [5.533, 3.262, 21.763], [9.348, 3.266, 23.3], [6.908, 3.269, 23.23], [0.288, 10.267, 21.77], [9.35, 6.769, 23.294], [6.546, 6.878, 14.16], [3.148, 8.421, 17.395], [8.208, 10.242, 19.392], [8.741, 4.705, 18.347], [1.936, 5.152, 19.229], [6.95, 5.156, 19.128], [1.661, 6.769, 23.253], [4.104, 3.257, 23.298], [0.29, 3.268, 21.779], [9.657, 6.675, 18.086], [9.865, 3.86, 15.773], [9.673, 5.017, 21.485], [4.433, 10.202, 17.661], [1.697, 8.514, 21.29], [3.863, 1.595, 17.982], [5.701, 10.231, 19.568], [0.826, 3.348, 19.516], [6.945, 8.516, 21.285], [1.931, 7.407, 15.856], [9.672, 8.518, 21.479], [0.608, 8.101, 17.391], [1.7, 5.019, 21.297], [8.203, 8.517, 22.867], [2.953, 1.509, 22.876], [6.896, 1.401, 19.103], [0.472, 6.791, 19.673], [6.947, 5.024, 21.281], [9.61, 10.606, 17.992], [4.104, 10.259, 23.301], [8.212, 6.829, 19.511], [9.35, 10.267, 23.293], [8.2, 1.517, 22.864], [6.944, 1.518, 21.279], [0.603, 1.516, 17.532], [5.685, 6.765, 19.649], [9.672, 1.52, 21.48], [4.417, 1.51, 21.479], [3.007, 6.894, 19.403], [9.025, 5.192, 13.65], [4.422, 5.013, 21.488], [2.953, 8.509, 22.876], [8.7, 1.978, 18.375], [4.352, 6.65, 17.844], [8.2, 5.017, 22.868], [7.126, 7.513, 16.112], [5.534, 10.263, 21.768], [0.493, 10.157, 19.516], [6.179, 3.277, 19.512], [3.614, 4.718, 18.305], [1.697, 1.522, 21.291], [4.42, 8.511, 21.485], [8.87, 6.336, 16.043], [6.91, 6.768, 23.246], [6.482, 0.609, 17.196], [0.291, 6.768, 21.776], [5.539, 6.763, 21.773], [2.956, 5.01, 22.881], [10.124, 3.363, 17.727], [5.762, 8.357, 17.53], [8.427, 8.37, 17.572], [0.72, 5.22, 17.63], [0.584, 1.524, 14.714], [6.685, 3.622, 14.412], [1.351, 9.914, 11.765], [6.966, 1.42, 14.663], [3.037, 0.476, 13.275], [2.079, 1.407, 19.13], [8.217, 6.383, 12.241], [1.248, 2.984, 11.54], [4.602, 1.912, 12.132], [0.69, 6.141, 14.923], [7.071, 9.285, 15.287], [3.539, 6.314, 16.034], [3.814, 3.268, 16.191], [6.282, 5.849, 17.283]]}, "run_times": ["melt and quench of 2 cells with the learned potential PET-MAD, 64 runs (158 atoms): 1,978 to 5,809 s each on 4 vCPUs (AMD EPYC, Intel Xeon).", "r²SCAN relaxation, 126 runs (158 atoms): 113 to 1,008 s each on 16 vCPUs (AMD EPYC, Intel Xeon).", "HSE06 single point, 3 runs (158 atoms): 393 to 486 s each on 16 vCPUs (AMD EPYC)."]}